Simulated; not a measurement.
{"formula": "NiTi3S6", "space_group": "R-3", "property": "band gap", "method": {"name": "HSE06, without phonons or spin–orbit coupling", "program": "dft", "known_error": "In our tests HSE06 left no gap in two magnets that are measured to have one of about 1 eV or more."}, "notes": ["The calculation keeps the crystal's symmetry, so it could miss a gap that needs orbitals or charges to order, or atoms to pair.", "The remaining notes are on the crystal's structure and ground state.", "Without a U, r²SCAN can turn an insulating sulfide or selenide with moments into a metal, as r²SCAN did GaV₄S₈ in our tests, though most such metals had no gap in HSE06 either.", "r²SCAN can give a metal moments that are too large, or that the real one lacks, and can choose the wrong order."], "caution": "Some of these results are doubtful; see the notes after them.", "structure": {"cell": {"a": 5.902, "c": 17.081}, "sites": [["Ni", "3a", 0, 0, 0], ["Ti", "3b", 0, 0, 0.5], ["Ti", "6c", 0, 0, 0.1714], ["S", "18f", 0.003, 0.3295, 0.0826]], "relaxed_in": "r²SCAN", "starting_structure": "a measured one from the Crystallography Open Database"}, "values": {"band_gap_eV": 0.0}, "measured": ["Measured on Ni0.3333TiS2 (alloy): band gap 0 eV (a metal, no gap)."], "ground_state": {"method": "r²SCAN", "program": "dft", "energy_above_hull_meV_per_atom": 0, "band_gap_eV": 0.0, "magnetic_order": "ferrimagnetic"}, "notes_on_the_results": {"notes": ["It isn't counted as a half-metal in HSE06: the majority spin has a gap of 1.16 eV, but the Fermi level lies at or beyond its upper edge.", "HSE06's state is the lower of two that were found with the d or f orbitals filled differently, by 2 meV per atom."]}, "run_times": {"this_property": ["HSE06 single point with band energies, 2 runs (10 atoms, 98 k-points, bands at 7 k-points, spin-polarised): 8.0 to 18 min each on 16 vCPUs (AMD EPYC).", "PBEsol+U single point, 9 runs (10 atoms, 16 k-points, spin-polarised): 8 to 83 s each on 4 vCPUs (Intel Xeon), summing to 6.7 min.", "PBEsol+U search for the lowest filling of the orbitals (10 atoms, 16 k-points, spin-polarised, light settings): 89 s on 4 vCPUs (Intel Xeon).", "Together these used 7.5 vCPU-hours."]}}